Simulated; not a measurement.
{"formula": "Cs2Ac2PuO6", "space_group": "C2/m", "property": "magnetic ground state among collinear orders", "method": {"name": "r²SCAN", "program": "dft", "known_error": "On compounds of Ce, Yb and the actinides in our tests, it told rightly whether a magnet has a net moment or is an antiferromagnet in 29 of 41, and gave moments to 30 of 43 that have no magnetic order."}, "notes": ["The moments are spins alone, and a site's is that within a sphere whose radius is about 0.4 of its atom's shortest bond.", "A label such as O1 counts that element's sites, in the structure's order.", "The values with spin–orbit coupling rest on a further run, with no atom moved and the spins started along c. All the others leave it out. A small change in an actinide's spin doesn't show that the coupling matters little.", "A partly filled 5f shell has several states in r²SCAN, and a calculation can end in one that is up to 0.1 eV per atom above the lowest, with another gap and another ranking of the magnetic orders.", "The moments on plutonium are the spins alone, without the orbital moment, which opposes the spin and is usually as large or larger. The real moments on plutonium, and their order, may be quite different, or they may vanish.", "r²SCAN puts the filled 5f levels of plutonium too high and the empty ones too low, so the real gap may be much wider than r²SCAN's, as it was by 1.5 to 2 eV in our tests of three dioxides.", "With spin–orbit coupling a gap in r²SCAN is usually too narrow, so it needn't be nearer the real one than the gap without."], "caution": "Some of these results are doubtful; see the notes after them.", "values": {"magnetic_order": "ferromagnetic", "kind_of_order_is_decided_in_this_method": false, "net_moment_μB_per_formula_unit": 4.0, "magnetisation_T": 0.18, "site_moments_μB": {"Pu": 3.56, "O1": -0.04}, "with_spin_orbit": {"sizes_of_spin_moments_μB": {"Pu": 3.39}, "net_spin_moment_μB_per_formula_unit": 3.86}, "without_it_on_the_same_k_points": {"sizes_of_spin_moments_μB": {"Pu": 3.56}, "net_spin_moment_μB_per_formula_unit": 4.0}, "list_of_orders": [{"order": "spins opposed in none of the Pu–Pu pairs at 6.51 Å and all at 7.27 Å", "energy_meV_per_magnetic_atom": 0.0}, {"order": "parallel spins", "energy_meV_per_magnetic_atom": 0}, {"order": "spins opposed in half of the Pu–Pu pairs at 6.51 Å and all at 7.27 Å", "energy_meV_per_magnetic_atom": 0.1}, {"order": "spins opposed in half of the Pu–Pu pairs at 6.51 Å and none at 7.27 Å", "energy_meV_per_magnetic_atom": 0.1}, {"order": "spins opposed in all of the Pu–Pu pairs at 6.51 Å and all at 7.27 Å", "energy_meV_per_magnetic_atom": 0.1}]}, "structure": {"cell": {"a": 6.557, "b": 11.245, "c": 7.274, "beta": 105.8}, "sites": [["Cs", "4g", 0, 0.1652, 0], ["Ac", "4h", 0, 0.3345, 0.5], ["Pu", "2c", 0, 0, 0.5], ["O", "4i", 0.2413, 0, 0.3378], ["O", "8j", 0.1981, 0.1574, 0.6574]], "relaxed_in": "r²SCAN", "starting_structure": "a calculated one from the Alexandria database"}, "ground_state": {"method": "r²SCAN", "program": "dft", "energy_above_hull_meV_per_atom": 50}, "notes_on_the_results": {"notes": ["By their coarse meshes of k-points, the list's energies can be several meV off.", "The lowest orders that were compared lie within 1 meV per magnetic atom of each other, so in this method the crystal would order only below about 10 K, if at all, unless other pairs of spins couple more strongly.", "The magnetic order is undecided, since the lowest states are too close to rank with confidence. One of them has opposed spins and no net moment, and the values are for another.", "This is the lowest state found from six collinear starts. The list's distances and energies, per Pu, are from rougher runs with fewer k-points, on the structure relaxed from parallel spins. With the full k-points, and relaxed only where that promised a gain, the best other state lies within 0.1 meV per Pu of it. In the rougher runs, an opposed order at +0.1 meV per Pu has a gap in r²SCAN that is 0.10 eV wider than parallel spins'. The list leaves out further states, from +0.1 up."]}}